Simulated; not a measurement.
{"formula": "CdO", "space_group": "Pm-3n", "property": "spin–orbit splittings at the band edges", "method": {"name": "r²SCAN with spin–orbit coupling", "program": "dft", "known_error": "In our tests on 11 semiconductors with no atom heavier than tellurium, r²SCAN's split-off energies were typically 5% under the measured ones (in Carrier and Wei, arXiv:cond-mat/0403409), while its gaps are usually too narrow, and its spin splittings have had only one test against measurement (Sakano et al., arXiv:1205.3005)."}, "notes": ["The bands, and so the gap, were made self-consistent with spin–orbit coupling, with no atom moved.", "The crystal has an inversion, which with time reversal keeps every level twofold, so no band's spins are split.", "The remaining notes are on the crystal's structure and ground state.", "The gap of an oxide of Zn, Cd, In or tetravalent Sn in r²SCAN is often half the real one."], "structure": {"cell": {"a": 6.216}, "sites": [["Cd", "6c", 0.25, 0, 0.5], ["O", "6d", 0.25, 0.5, 0]], "relaxed_in": "r²SCAN", "starting_structure": "a calculated one from the Open Quantum Materials Database"}, "values": {"r²SCAN_gap_without_the_coupling_eV": 0.59, "r²SCAN_gap_with_the_coupling_eV": 0.57, "valence_top_at": "Γ", "conduction_bottom_at": "Γ", "valence_split_off_energy_eV": 0.027, "valence_spin_splitting_meV": 0, "valence_spin_splitting_coefficient_α_eV_Å": 0, "conduction_spin_splitting_meV": 0, "conduction_spin_splitting_coefficient_α_eV_Å": 0}, "measured": ["Measured on CdO (phase not stated): band gap 0.84 eV (100 K, indirect, thermoreflectance).", "Measured on CdO (Fm-3m): optical gap 2.5 eV (direct).", "Measured on CdO (Fm-3m): optical gap 2.5 eV."], "ground_state": {"method": "r²SCAN", "program": "dft", "energy_above_hull_meV_per_atom": 167, "magnetic_order": "none"}, "notes_on_the_results": {"notes": ["Without the coupling, the valence edge at Γ is a threefold level. With it, the edge there is twofold, counting spins, and a fourfold level lies 27 meV lower, which is the split-off energy. The coupling has the reverse of its sign in p orbitals, so papers often give this energy a minus sign.", "Without the coupling, the conduction edge isn't a threefold level that lies clear of the other bands, so it gets no split-off energy.", "The remaining notes are on the crystal's structure and ground state.", "The crystal lies 167 meV per atom above another structure of this formula, a measured one (COD 9006671) in space group Fm-3m."]}, "run_times": {"this_property": ["r²SCAN+SOC single point with band energies (12 atoms, 54 k-points, with a search for the band edges over many further k-points): 8 s on 16 vCPUs (AMD EPYC)."]}}